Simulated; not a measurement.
{"property": "adsorption energy", "adsorbate": "W(NtBu)2(NMe2)2", "adsorbate_name": "bis(tert-butylimido)bis(dimethylamido)tungsten", "adsorbate_formula": "C12H30N4W", "surface": "TiN(111), with a full layer of NH in the places of the next N", "series": ["Adsorption of compounds of W on TiN(111), with a full layer of NH in the places of the next N, changing the ligands", "Adsorption of W(NtBu)2(NMe2)2 on TiN(111), changing how the surface is ended"], "definition": "The energy of the slab with one adsorbate, less those of the relaxed clean slab and the free adsorbate, so that a negative one means binding. It has no zero-point, thermal or spin–orbit term.", "method": "Plane-wave PAW DFT, with a dipole correction and Gaussian smearing of 0.2 eV, extrapolated to none. r²SCAN+rVV10 relaxed the slabs at a cutoff of 570 eV with a shifted 2×2 mesh, and their energies are single points with a shifted 3×3 mesh. rev-vdW-DF2 and vdW-DF2 each relaxed the lowest structure and its references again, with no search of its own (so a looser form may be lower in it) and with the slab scaled to its own lattice, at 510 eV (570 for vdW-DF2). The free adsorbate is in a box, at Γ with 0.01 eV of smearing, relaxed from a conformer that the learned potential OrbMol chose. The DFT code's cutoffs are the middle of a smooth edge, and its single points have its search for lower electronic states. The slab's runs have no spin, and that with the adsorbate was tested for a magnetic state.", "slab": "The slab was cut from the bulk crystal, with 7 atomic layers, of which 4 are Ti. The lowest 3 are held at the bulk's places. A held layer of O covers its back. Its pattern was then repeated in a wider cell. Its cell has 76 Ti, 76 N, 19 H and 19 O, and one adsorbate on one side, which is 0.68 per nm².", "search": "The learned potential PET-MAD with D3 and another learned potential proposed poses from 240 starts and 48 further moves. DFT took a few steps in 10 trials, and went on to relax 4. The search was for the whole molecule, and didn't look for its reactions, whose products may lie much lower. Starts were put in contact, so a barrier may lie between the gas and a structure here.", "known_errors": "This sort of face wasn't checked against measurements. On others r²SCAN+rVV10 mostly bound small adsorbates too strongly, with mean errors of 23% for atoms, radicals and CO on bare metals, 31% for other molecules there and 41% on bare conducting compounds. Against the RPA on its own structures, on Cu, Ru, Mo and TiN, r²SCAN+rVV10 bound molecules more strongly by 0.42 eV on average (44%, in 38 cases), and atoms and radicals by 0.45 eV (12%, in 17). rev-vdW-DF2 did so by 21% and 13%. In 70 random cases, two searches that were at least as thorough as this one differed by over 0.05 eV in five (by up to 1.2 eV, or about 50%), and in a sixth only one of them found a minimum with the molecule whole. So a lower structure is missed in a few per cent or more. In 25 cases, 1.3 to 2 times the area moved the energy by 0.02 eV on average (1%), and 0.19 at most. On ten metallic faces two more held layers moved CO's and O's energies by 0.06 eV on average (2%), and by 0.13 at most.", "notes": ["The full, ordered layer is an idealised ending."], "adsorption_energy_eV": {"r²SCAN+rVV10": -0.98, "rev-vdW-DF2": -0.82, "vdW-DF2": -0.87}, "agreement": "The 3 functionals agree on the sign. They span 0.16 eV, or 16% of r²SCAN+rVV10's value.", "log10_of_the_desorption_rate_per_s": {"about": "Only an estimate, which takes the binding energy for the barrier. Its prefactor of 1e16 per second is assumed, and could be off by two or three powers of ten. Each 0.1 eV of error in the energy is about another, and r²SCAN+rVV10 mostly binds too strongly, so the true rate is probably higher, and may lie outside the range. A reaction may come first.", "150 °C": {"r²SCAN+rVV10": 4, "range_over_the_functionals": [4, 6]}, "300 °C": {"r²SCAN+rVV10": 7, "range_over_the_functionals": [7, 9]}}, "in_r²SCAN+rVV10": {"geometry": {"about": "A bond here is a distance within 0.4 Å of the sum of two covalent radii, or 0.3 Å with H.", "binding": "No atom of it is within bonding distance of the surface, and it has no ordinary hydrogen bond.", "pair_that_comes_nearest_to_a_bond_ang": {"adsorbate H to surface H": 2.02}, "height_of_its_lowest_C_over_the_outermost_N_ang": 3.25, "largest_move_in_the_slab_but_for_H_ang": {"N": 0.02}, "shortest_distance_to_its_periodic_images_ang": 4.76}, "parts_of_the_energy_eV": {"straining_the_slab": 0.02, "straining_the_adsorbate": 0.02, "between_its_periodic_images_without_the_slab": -0.02, "joining_the_two_in_those_shapes": -1.0}, "rVV10's_term_within_the_whole_eV": -0.8, "bader_charges_e": {"net_on_the_adsorbate's_atoms": 0.0}, "dipole_of_the_free_adsorbate_debye": 0.48, "work_function_clean_and_covered_eV": [2.49, 2.47], "other_relaxed_structures": [{"binding": "No atom of it is within bonding distance of the surface. It accepts 1 hydrogen bond.", "energy_from_the_same_zero_eV": -0.87}], "structure": {"about": "In Å, from the slab's nearest atom, with z along the outward normal.", "cell_ang": [[13.02, 0.0, 0.0], [-6.51, 11.276, 0.0], [0.0, 0.0, 34.0]], "adsorbate": ["W -3.34 -0.33 3.88", "C -6.48 1.16 2.25", "C -5.48 1.91 3.15", "C -6.19 2.38 4.42", "C -4.89 3.11 2.40", "N -4.40 1.04 3.51", "H -6.90 0.31 2.79", "H -5.99 0.79 1.35", "H -7.30 1.83 1.95", "H -5.49 2.91 5.07", "H -7.01 3.06 4.17", "H -6.59 1.53 4.97", "H -4.32 2.77 1.53", "H -4.22 3.67 3.05", "H -5.69 3.78 2.05", "C -5.90 -2.73 2.35", "C -4.65 -3.13 3.14", "C -5.06 -3.92 4.38", "C -3.71 -3.98 2.27", "N -3.92 -1.97 3.55", "H -6.56 -2.14 2.98", "H -5.62 -2.13 1.48", "H -6.44 -3.61 2.00", "H -4.18 -4.22 4.95", "H -5.69 -3.31 5.03", "H -5.61 -4.82 4.10", "H -3.37 -3.41 1.40", "H -4.23 -4.88 1.90", "H -2.84 -4.29 2.85", "C -0.83 -1.18 2.44", "N -1.71 -0.08 2.81", "C -1.22 1.20 2.33", "H 0.19 -1.00 2.81", "H -1.18 -2.12 2.86", "H -0.77 -1.29 1.35", "H -0.24 1.43 2.76", "H -1.92 2.00 2.60", "H -1.12 1.19 1.23", "C -2.90 0.99 6.55", "N -2.96 -0.25 5.80", "C -2.68 -1.39 6.64", "H -3.14 1.84 5.91", "H -1.90 1.15 6.97", "H -3.61 0.98 7.39", "H -2.77 -2.32 6.08", "H -3.38 -1.43 7.49", "H -1.67 -1.34 7.06"], "nearest_atoms_of_the_slab": ["H 0.00 0.00 0.00", "H -5.63 2.40 0.00", "H -5.18 -0.61 0.01", "H -4.93 -3.60 0.00", "H -2.91 1.14 0.02", "H -2.54 -1.74 0.02", "H -0.43 3.00 0.02", "H -2.15 -4.78 0.02", "H -3.19 4.17 0.02", "H 0.26 -3.00 0.02", "H -7.99 0.58 0.01", "H -7.64 -2.38 0.02", "H -4.55 -6.55 0.02", "H -5.92 5.34 0.02", "N -0.10 0.00 -1.01", "H -7.30 -5.35 0.02", "H -8.33 3.55 0.02", "N -2.85 1.18 -0.99", "N -5.24 -0.60 -1.00", "N -4.91 -3.57 -1.01", "N -5.59 2.37 -1.01", "N -0.45 2.96 -1.00", "N -2.51 -1.78 -0.99", "N -2.16 -4.76 -1.00", "N 0.24 -2.97 -0.99", "N -3.19 4.15 -0.99", "N -7.99 0.59 -1.00", "N -7.65 -2.38 -1.00"]}}, "as_the_other_functionals_relaxed_it": {"rev-vdW-DF2": {"lattice_longer_by_percent": 0.1, "distance_from_its_H_to_H_ang": 2.08}, "vdW-DF2": {"lattice_longer_by_percent": 2.5, "distance_from_its_H_to_H_ang": 2.15}}, "orbital_levels_from_the_vacuum_eV": {"about": "An empty level within 1.2 eV of the vacuum is left out.", "r²SCAN+rVV10": {"free_adsorbate": {"highest_filled": -4.67}}}, "runs_below": "They are those on the slab with its adsorbate, and any that ran out of memory. The references' had like inputs, and are left out with their warnings. The first steps were stopped after six on purpose, which the DFT code can call a failure.", "run_times": ["relaxations with a learned potential, and not DFT (237 atoms): 83 s on one shared H100.", "search for poses with the learned potential PET-MAD-S 1.6.0 and D3 (237 atoms): 6,562 s on 16 vCPUs (AMD EPYC).", "run in the DFT code that needed more memory, 8 runs: 294 to 641 s each on 8 vCPUs (AMD EPYC, Intel Xeon).", "r²SCAN+rVV10 first steps from several poses in the DFT code, 3 runs (237 atoms): 1,037 to 2,690 s each on 16 vCPUs (AMD EPYC, Intel Xeon).", "r²SCAN+rVV10 relaxation, 4 runs (237 atoms): 184 to 900 s each on 16 vCPUs (AMD EPYC, Intel Xeon).", "r²SCAN+rVV10 single point (237 atoms): 1,034 s on 60 vCPUs (AMD EPYC).", "r²SCAN+rVV10 single point, 3 runs (237 atoms): 542 to 692 s each on 32 vCPUs (AMD EPYC, Intel Xeon).", "rev-vdW-DF2 relaxation (237 atoms): 664 s on 16 vCPUs (AMD EPYC).", "rev-vdW-DF2 single point (237 atoms): 155 s on 32 vCPUs (AMD EPYC).", "vdW-DF2 relaxation (237 atoms): 877 s on 16 vCPUs (AMD EPYC).", "vdW-DF2 single point (237 atoms): 199 s on 32 vCPUs (AMD EPYC)."]}